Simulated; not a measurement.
{"formula": "SrWF5", "space_group": "C2/c", "property": "band gap and magnetic moments under pressure", "method": {"name": "r²SCAN+U (U = 3 eV on W), from cells of slightly less and more volume with the shape and atoms relaxed, at 0 K", "program": "dft", "known_error": "In our tests of r²SCAN on nine mostly stiff crystals without moments, the gap's dE/d ln V was on average 1.0 eV from the measured one and its dE/dP 7 meV per GPa, though a soft crystal's error per GPa can be many times that, and those tests say nothing of a magnet's slopes."}, "notes": ["The slopes leave out spin–orbit coupling, which can change them.", "The remaining notes are on the crystal's structure and ground state.", "The gap in r²SCAN+U may be too narrow, but a U on Mo or W can also open a gap in a crystal that is really a metal.", "The magnetic orders were compared without spin–orbit coupling, which is strong on W, and can change which is lowest.", "r²SCAN+U can choose the wrong magnetic order, or give one to a crystal that really has none."], "caution": "Some of these results are doubtful; see the notes after them.", "values": {"gap_slope_with_pressure_meV_per_GPa": 13.5, "gap_slope_with_log_volume_eV": -0.88, "least_direct_gap_slope_with_log_volume_eV": -0.97, "log_moment_slope_with_log_volume": 0.06, "hydrostatic_bulk_modulus_GPa": 65.4}, "structure": {"cell": {"a": 9.651, "b": 7.013, "c": 8.029, "beta": 114.4}, "sites": [["Sr", "4e", 0, 0.4621, 0.25], ["W", "4a", 0, 0, 0], ["F", "4e", 0, 0.0935, 0.25], ["F", "8f", 0.0074, 0.295, 0.9741], ["F", "8f", 0.2318, 0.0222, 0.6186]], "relaxed_in": "r²SCAN+U (U = 3 eV on W)", "starting_structure": "a calculated one from the Alexandria database"}, "ground_state": {"method": "r²SCAN+U", "program": "dft", "energy_above_hull_meV_per_atom": 48, "band_gap_eV": 3.35, "band_gap_with_spin_orbit_eV": 3.31, "magnetic_order": "antiferromagnetic"}, "notes_on_the_results": {"notes": ["With 2% less and more volume (steps of 0.02 in ln V), and the shape and atoms relaxed, in the same magnetic order, the pressure changes by +1.30 and −1.32 GPa, which is a bulk modulus of 65.4 GPa. Each 1% of volume changes a by 0.45%, b by 0.35% and c by 0.34%, and the angles too.", "The r²SCAN+U gap changes by +21 meV when squeezed and by −14 meV when stretched, so dE/d ln V is −0.88 eV and dE/dP is 13.5 meV per GPa.", "The least direct gap changes by +23 meV when squeezed and by −16 meV when stretched, so its dE/d ln V is −0.97 eV and its dE/dP is 14.8 meV per GPa.", "The integral of the spin density's size, which is 0.43 μB per atom, changes by −0.11% when squeezed and by +0.11% when stretched, so d ln m/d ln V is 0.06.", "A slope of under 1 eV in the volume is within the method's error, so even its sign is unsure.", "The remaining notes are on the crystal's structure and ground state.", "The lowest calculated mixture of competing phases rests on the fitted energy of W, with which that metal's compounds are usually off by 0.1 eV for each of its atoms, and seldom by over 0.3. Alloys and other metal-rich compounds of W are left out in r²SCAN+U, and one of them might lower the mixture."]}, "run_times": {"this_property": ["r²SCAN+U relaxation in a fixed cell, 9 runs (14 atoms, 192 k-points, spin-polarised): from 31 s (4 steps) to 73 s (5 steps) on 16 vCPUs, summing to 7.9 min.", "r²SCAN+U single point with band energies, 3 runs (14 atoms, 192 k-points, bands at 95 k-points, spin-polarised): 31 to 47 s each on 16 vCPUs (AMD EPYC), summing to 1.9 min.", "Together these used 2.6 vCPU-hours."]}}